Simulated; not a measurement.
{"formula": "Rb3Ta2AsS11", "space_group": "Cc", "property": "relaxed structure and ground state", "method": {"name": "RPBE", "program": "dft", "in_general": "The crystal is relaxed with density functional theory in a plane-wave PAW code, using RPBE, a GGA functional, with spin. DFT starts from a learned potential's guess (PET-MAD or PET-OMat) where that lies near the starting structure, and from the starting structure too where the guess goes far. A few collinear magnetic orders are tried wherever a moment survives, and the relaxation keeps the starting symmetry unless such an order lowers it. All this is at 0 K, for perfectly ordered crystals, without zero-point energy, spin–orbit coupling, a Hubbard U or long-range dispersion forces."}, "structure": {"cell": {"a": 14.95, "b": 14.624, "c": 10.433, "beta": 97.83}, "sites": [["Rb", "4a", 0, 0.057, 0], ["Rb", "4a", 0.149, 0.3619, 0.7638], ["Rb", "4a", 0.2795, 0.0483, 0.6257], ["Ta", "4a", 0.2117, 0.2183, 0.2812], ["Ta", "4a", 0.3959, 0.2997, 0.1115], ["As", "4a", 0.4746, 0.1808, 0.8586], ["S", "4a", 0.0339, 0.1502, 0.6926], ["S", "4a", 0.1103, 0.2752, 0.0926], ["S", "4a", 0.1261, 0.3099, 0.4276], ["S", "4a", 0.1623, 0.0769, 0.3224], ["S", "4a", 0.2244, 0.2039, 0.0457], ["S", "4a", 0.2993, 0.4361, 0.0587], ["S", "4a", 0.3031, 0.3876, 0.2477], ["S", "4a", 0.3329, 0.2499, 0.4651], ["S", "4a", 0.3802, 0.1854, 0.3075], ["S", "4a", 0.4084, 0.3193, 0.875], ["S", "4a", 0.4299, 0.1341, 0.0515]], "relaxed_in": "RPBE", "starting_structure": "a measured one from the Crystallography Open Database", "before_relaxation": {"space_group": "Cc", "cell": {"a": 14.44, "b": 12.801, "c": 9.569, "beta": 99.29}, "sites": [["Rb", "4a", 0, 0.0663, 0], ["Rb", "4a", 0.1193, 0.4194, 0.7569], ["Rb", "4a", 0.2507, 0.0773, 0.6703], ["Ta", "4a", 0.2014, 0.2295, 0.277], ["Ta", "4a", 0.3872, 0.2915, 0.0916], ["As", "4a", 0.4683, 0.1561, 0.8298], ["S", "4a", 0.0332, 0.1669, 0.6801], ["S", "4a", 0.0978, 0.3037, 0.073], ["S", "4a", 0.1197, 0.3425, 0.4296], ["S", "4a", 0.1335, 0.0831, 0.33], ["S", "4a", 0.2045, 0.2077, 0.0213], ["S", "4a", 0.3, 0.4543, 0.0349], ["S", "4a", 0.306, 0.4042, 0.241], ["S", "4a", 0.3334, 0.2501, 0.4741], ["S", "4a", 0.3675, 0.1667, 0.303], ["S", "4a", 0.4019, 0.3134, 0.838], ["S", "4a", 0.4046, 0.1026, 0.0206]]}}, "values": {"volume_Å3_per_atom": 33.23, "density_g_per_cm3": 3.07, "formation_energy_eV_per_atom": -0.816, "band_gap_eV": 1.92, "least_direct_gap_eV": 1.98, "magnetic_order": "none"}, "measured": ["The calculation began from the structure of COD 4101694 (Bera et al., Journal of the American Chemical Society, 2008, doi:10.1021/ja807928d)."], "notes_on_the_results": {"notes": ["Relaxed Rb₃Ta₂AsS₁₁: space group Cc, 34 atoms in the primitive cell, 33.23 Å³ per atom, 3.07 g/cm³", "Neighbours: Rb1 has 10 S at 3.58 to 3.96 Å [1 more S at 4.52 Å]. Rb2 has 8 S at 3.56 to 4.16 Å [2 more S at 4.34 to 4.44 Å]. Rb3 has 7 S at 3.41 to 4.11 Å and 1 As at 4.03 Å [1 more S at 4.32 Å]. Ta1 has 7 S (6 at 2.26 to 2.54 and 1 at 2.87 Å) [distorted TaS₇ pentagonal bipyramid]. Ta2 has 7 S at 2.24 to 2.92 Å [distorted TaS₇ pentagonal bipyramid]. As has 3 S (1 at 2.27, 1 at 2.29 and 1 at 2.31 Å) and 1 Rb at 4.03 Å. S1 has 1 Ta at 2.24 Å and 4 Rb (3 at 3.57 to 3.63 and 1 at 4.11 Å). S2, S6 and S8 have 1 S at 2.09 to 2.11 Å, 1 Ta at 2.46 to 2.50 Å (S–S–Ta 65 to 67°) and 2 Rb at 3.54 to 3.77 Å. S3 has 1 As at 2.29 Å, 1 Ta at 2.51 Å (As–S–Ta 114°) and 1 Rb at 3.56 Å. S4 has 1 Ta at 2.26 Å and 4 Rb at 3.41 to 3.88 Å. S5 has 1 S at 2.11 Å, 2 Ta at 2.50 and 2.92 Å and 3 Rb (1 at 3.79, 1 at 3.85 and 1 at 3.96 Å). S7 has 1 S at 2.09 Å, 2 Ta at 2.48 and 2.87 Å and 1 Rb at 3.76 Å. S9 has 1 S at 2.10 Å, 2 Ta at 2.54 and 2.68 Å and 2 Rb at 4.09 and 4.16 Å. S10 and S11 have 1 As at 2.27 to 2.31 Å, 1 Ta at 2.52 to 2.57 Å (As–S–Ta 91 to 94°) and 2 Rb at 3.64 to 3.94 Å. The shortest Ta–Ta distance is 3.67 Å.", "DFT ends in this structure from a learned potential's guess, which lay near the starting structure.", "Formation energy: −0.816 eV per atom, from bcc Rb (space group Im-3m), bcc Ta (space group Im-3m), grey As (space group R-3m) and orthorhombic S₈ (space group Fddd).", "Magnetism: no moments survive from a start with parallel spins.", "Band gap (RPBE): 1.92 eV, indirect, from Γ to a point near k = (0.17, 0.83, −0.39). The least direct gap is 1.98 eV, at a point near k = (0.67, 0, 0.33). Here k is in the reciprocal axes of the conventional cell."]}, "run_times": {"this_calculation": ["The learned potential PET-MAD, first guess at the structure, which DFT may not use (34 atoms): 19 s on 4 vCPUs (AMD EPYC).", "RPBE single point (34 atoms, 12 k-points, spin-polarised): 36 s on 4 vCPUs (AMD EPYC).", "RPBE single point (34 atoms, 48 k-points): 18 s on 16 vCPUs (AMD EPYC).", "RPBE relaxation, 2 runs (34 atoms, 12 k-points): 10 s (2 steps) and 48 s (15 steps) on 16 vCPUs (AMD EPYC).", "RPBE single point with band energies, 3 runs (34 atoms, 12 k-points): from 23 s (bands at 30 k-points) to 95 s (bands at 59 k-points) on 16 vCPUs (AMD EPYC), summing to 2.4 min.", "Together these used 63 vCPU-minutes."]}}